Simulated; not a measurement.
{"formula": "KBaVO4", "space_group": "Pnma", "property": "electronic permittivity and Born charges", "method": {"name": "HSE06 perturbation theory, with the ions held, on the structure from r²SCAN", "program": "dft", "known_error": "In our tests of HSE06 on 19 crystals without moments, the electronic permittivity was typically 2% from the measured one, and at worst 35% too low."}, "notes": ["The indices and the reflectance, at normal incidence, hold well below the gap and above the vibrations, and the polarisability is by Clausius and Mossotti's relation. A single permittivity is a mean over directions, and the single index and the reflectance follow from the mean electronic permittivity. The principal indices are listed lowest first, and the birefringence is their spread.", "Tensors have x along a and y in the plane of a and b, and a Born tensor is that of the atom at its site's listed position, with a row for each direction of the field. An element's sites are numbered in the structure's order.", "The structure's stability wasn't tested in HSE06.", "The remaining notes are on the crystal's structure and ground state.", "In a chromate or an alkali metal's vanadate, the gap in r²SCAN can be too wide, as four were by 15 to 23% in our tests."], "structure": {"cell": {"a": 7.772, "b": 5.887, "c": 10.393}, "sites": [["K", "4c", 0.1607, 0.25, 0.0768], ["Ba", "4c", 0.4932, 0.25, 0.8051], ["V", "4c", 0.2304, 0.25, 0.4177], ["O", "4c", 0.0114, 0.25, 0.4238], ["O", "4c", 0.308, 0.25, 0.5726], ["O", "8d", 0.2015, 0.5104, 0.8398]], "relaxed_in": "r²SCAN", "starting_structure": "a measured one from the Crystallography Open Database"}, "values": {"electronic_permittivity": 3.09, "refractive_index": 1.76, "principal_refractive_indices": [1.738, 1.764, 1.773], "birefringence": 0.035, "reflectance_below_the_gap": 0.076, "electronic_polarisability_Å3_per_formula_unit": 11.7, "electronic_permittivity_tensor": [[3.02, 0, 0], [0, 3.14, 0], [0, 0, 3.11]], "born_charges_e": [{"site": "K", "mean": 1.22, "tensor": [[1.34, 0, -0.05], [0, 1.2, 0], [0.01, 0, 1.12]]}, {"site": "Ba", "mean": 2.87, "tensor": [[2.77, 0, 0.01], [0, 2.82, 0], [-0.13, 0, 3.04]]}, {"site": "V", "mean": 3.34, "tensor": [[3.07, 0, -0.09], [0, 3.63, 0], [-0.13, 0, 3.34]]}, {"site": "O1", "mean": -1.69, "tensor": [[-2.83, 0, 0.2], [0, -1.06, 0], [0.18, 0, -1.18]]}, {"site": "O2", "mean": -1.87, "tensor": [[-1.48, 0, -0.72], [0, -0.98, 0], [-0.61, 0, -3.15]]}, {"site": "O3", "mean": -1.94, "tensor": [[-1.43, -0.47, -0.47], [-0.56, -2.81, -1.09], [-0.39, -1.07, -1.58]]}]}, "ground_state": {"method": "r²SCAN", "program": "dft", "energy_above_hull_meV_per_atom": 0, "magnetic_order": "none"}, "run_times": {"this_property": ["HSE06 single point (28 atoms, 8 k-points): 16 s on 16 vCPUs (AMD EPYC).", "HSE06 DFPT permittivity and Born charges with their ground state (28 atoms, 8 k-points, further k-points of its own for the field's response): 75 s on 16 vCPUs (AMD EPYC).", "Together these used 24 vCPU-minutes."]}}